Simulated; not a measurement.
{"formula": "Eu5Si3O12F", "space_group": "P-1", "property": "a calculation that gave no result", "of": {"calculation": "the analysis of the shells"}, "method": {"name": "the analysis of the shells, for the crystal as relaxed in r²SCAN", "program": "dft"}, "notes": ["The remaining notes are on the crystal's structure and ground state.", "r²SCAN can make the volume of a compound of divalent Eu 5% too small. It also binds trivalent Eu too weakly, by about 0.6 eV for each Eu atom beyond its usual error, in our test against measurement.", "r²SCAN can choose the wrong magnetic order in a metal."], "caution": "The crystal's structure or ground state is in some doubt; see the notes after the results.", "structure": {"cell": {"a": 7.055, "b": 9.547, "c": 9.601, "alpha": 119.79, "beta": 90.61, "gamma": 90.41}, "sites": [["Eu", "2i", 0.0005, 0.1528, 0.34], ["Eu", "2i", 0.236, 0.5057, 0.745], ["Eu", "2i", 0.2507, 0.7456, 0.2555], ["Eu", "2i", 0.2612, 0.253, 0.9882], ["Eu", "2i", 0.4997, 0.8359, 0.6906], ["Si", "2i", 0.2326, 0.8987, 0.0287], ["Si", "2i", 0.2582, 0.1321, 0.6049], ["Si", "2i", 0.2603, 0.4759, 0.3653], ["O", "2i", 0.0572, 0.2264, 0.633], ["O", "2i", 0.0584, 0.8447, 0.1032], ["O", "2i", 0.0943, 0.4414, 0.2327], ["O", "2i", 0.2231, 0.8136, 0.8343], ["O", "2i", 0.2284, 0.3742, 0.4593], ["O", "2i", 0.2305, 0.0961, 0.1187], ["O", "2i", 0.2582, 0.0139, 0.6809], ["O", "2i", 0.2704, 0.6689, 0.4897], ["O", "2i", 0.284, 0.0346, 0.4104], ["O", "2i", 0.4193, 0.2718, 0.696], ["O", "2i", 0.4283, 0.8522, 0.0869], ["O", "2i", 0.4512, 0.4002, 0.2591], ["F", "2i", 0.2525, 0.5104, 0.9957]], "relaxed_in": "r²SCAN", "starting_structure": "a measured one from the Crystallography Open Database"}, "ground_state": {"method": "r²SCAN", "program": "dft", "energy_above_hull_meV_per_atom": 0, "magnetic_order": "ferromagnetic", "kind_of_order_is_decided_in_this_method": false}, "notes_on_the_results": {"notes": ["The DFT code has no result, since this run didn't finish.", "The remaining notes are on the crystal's structure and ground state.", "The crystal's relaxation began in space group P6_3/m with 42 atoms in the primitive cell, and didn't keep that symmetry.", "Its Eu has a moment of about 6 μB, which marks it as trivalent, or nearly so. The real trivalent ion has no moment in its ground state, since its orbital moment, which is left out here, cancels its spin. r²SCAN also puts its one empty majority-spin 4f level at or just above the Fermi level, which closes any real gap or makes it far too narrow.", "The magnetic order is undecided, since the lowest states are too close to rank with confidence.", "The ground state's Fermi level lies less than 0.1 eV above a gap of about 0.4 eV, with 4 electrons between them for every 42 atoms, and less than 0.1 eV below a gap of about 3.2 eV, with 6 holes between them for every 42 atoms. r²SCAN puts europium's filled 4f states too high, which often closes a gap, and then makes its magnetic order unreliable. In that functional the crystal's electrons nearly fill whole bands, so the real one may well be a semiconductor."]}, "run_times": {"this_calculation": ["r²SCAN single point with density of states, with its SCF unconverged, 2 runs (84 atoms, 80 k-points, 288-point k-mesh for the density of states, spin-polarised): 47 to 82 min each on 32 vCPUs (AMD EPYC).", "r²SCAN single point with density of states, out of memory (84 atoms, 80 k-points, 288-point k-mesh for the density of states, spin-polarised): 5 s on 32 vCPUs (AMD EPYC).", "Together these used 69 vCPU-hours."]}}